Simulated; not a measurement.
{"formula": "ScZn3", "space_group": "P6_3/mmc", "property": "electric field gradients and quadrupole couplings", "method": {"name": "r²SCAN", "program": "dft", "known_error": "In our tests on 74 crystals, 83 quadrupole couplings of various elements lay typically 10% from the measured ones, and within 25% four times in five, though small ones can be far off."}, "notes": ["The gradients are for atoms at rest. Vzz is the tensor's principal value of largest size. A coupling is the size of eQVzz/h, for the isotope's tabulated quadrupole moment Q (Stone, IAEA, INDC(NDS)-0833, 2021)."], "caution": "Some of these results are doubtful; see the notes after them.", "values": {"sites": {"Sc": {"Vzz_1e21_V_per_m2": 1.35, "asymmetry": 0.0, "Vzz_axis": "along c", "isotope": "45Sc", "quadrupole_coupling_size_MHz": 7.2, "highest_NQR_line_MHz": 1.54}, "Zn": {"Vzz_1e21_V_per_m2": 3.2, "asymmetry": 0.92, "isotope": "67Zn", "quadrupole_coupling_size_MHz": 9.44, "highest_NQR_line_MHz": 2.53}}}, "structure": {"cell": {"a": 5.86, "c": 4.323}, "sites": [["Sc", "2c", "1/3", "2/3", 0.25], ["Zn", "6h", 0.8428, 0.6856, 0.25]], "relaxed_in": "r²SCAN", "starting_structure": "a calculated one from the Materials Project"}, "ground_state": {"method": "r²SCAN", "program": "dft", "energy_above_hull_meV_per_atom": 30, "magnetic_order": "none"}, "notes_on_the_results": {"notes": ["At Zn, a coarser mesh of k-points may change the gradient by up to a quarter, or by 0.04 × 10²¹ V/m² where it is small.", "Where the asymmetry is near 1, Vzz's sign and axis say little.", "The remaining notes are on the crystal's structure and ground state.", "The crystal lies 30 meV per atom above another structure of this formula, one built by analogy with a form of LuZn₃, in space group Pnma."]}, "run_times": {"this_property": ["r²SCAN single point with electric field gradients (8 atoms, 3,724 k-points): 7 s on 16 vCPUs (Intel Xeon).", "r²SCAN single point with electric field gradients (8 atoms, 1,815 k-points): 28 s on 4 vCPUs (Intel Xeon).", "Together these used 3.7 vCPU-minutes."]}}